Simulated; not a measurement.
{"formula": "Zn4B6O12Te", "space_group": "I-43m", "property": "band gap under pressure", "method": {"name": "r²SCAN, from cells of slightly less and more volume with the shape and atoms relaxed, at 0 K", "program": "dft", "known_error": "In our tests of r²SCAN on nine mostly stiff crystals without moments, the gap's dE/d ln V was on average 1.0 eV from the measured one and its dE/dP 7 meV per GPa, though a soft crystal's error per GPa can be many times that."}, "notes": ["The slopes leave out spin–orbit coupling, which can change them.", "The remaining notes are on the crystal's structure and ground state.", "The gap in r²SCAN is typically 20 to 30% too narrow, by our tests.", "With spin–orbit coupling a gap in r²SCAN is usually too narrow, so it needn't be nearer the real one than the gap without."], "values": {"gap_slope_with_pressure_meV_per_GPa": 41.8, "gap_slope_with_log_volume_eV": -7.93, "least_direct_gap_slope_with_log_volume_eV": -7.93, "hydrostatic_bulk_modulus_GPa": 190}, "structure": {"cell": {"a": 7.751}, "sites": [["Zn", "8c", 0.1872, 0.1872, 0.1872], ["B", "12d", 0.25, 0.5, 0], ["O", "24g", 0.145, 0.145, 0.4334], ["Te", "2a", 0, 0, 0]], "relaxed_in": "r²SCAN", "starting_structure": "a guess, made by putting other elements into another crystal's structure, and relaxing or resizing it with learned potentials"}, "ground_state": {"method": "r²SCAN", "program": "dft", "energy_above_hull_meV_per_atom": 1, "band_gap_eV": 5.12, "band_gap_with_spin_orbit_eV": 5.0, "magnetic_order": "none"}, "notes_on_the_results": {"notes": ["With 2% less and more volume (steps of 0.02 in ln V), and the shape and atoms relaxed, the pressure changes by +3.95 and −3.64 GPa, which is a bulk modulus of 190 GPa.", "The r²SCAN gap changes by +158 meV when squeezed and by −160 meV when stretched, so dE/d ln V is −7.93 eV and dE/dP is 41.8 meV per GPa.", "The gap stays direct, so the least direct gap has nearly the same slope."]}, "run_times": {"this_property": ["r²SCAN relaxation in a fixed cell, 3 runs (23 atoms, 6×6×6 k-mesh): from 11 s (3 steps) to 15 s (4 steps) on 16 vCPUs (AMD EPYC), summing to 38 s.", "r²SCAN single point with band energies, 3 runs (23 atoms, bands at 22 k-points): from 14 s to 15 s (both of those: 4×4×4 k-mesh) on 4 vCPUs (AMD EPYC), summing to 43 s.", "Together these used 13 vCPU-minutes."]}}